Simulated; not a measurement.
{"formula": "YAuSn", "space_group": "P6_3mc", "property": "phonon-limited electrical resistivity", "method": {"name": "Harmonic phonons and their coupling to the electrons by linear response in r²SCAN, without spin–orbit coupling, and then the Boltzmann equation, whose result our own script scales to the converged plasma energy", "program": "dft", "known_error": "In our tests it gave 0.35 to 1.6 times the measured resistivities of 37 compounds, and typically 0.85 times."}, "notes": ["The mesh of phonons stands for a supercell 14 Å wide. The electrons' smearing of 0.4 eV, with which the phonons were calculated, can hide a weak charge-density wave. For the sums over the Fermi surface, the phonons and their coupling were interpolated onto a much denser mesh.", "The resistivity that is given without an axis is the inverse of the conductivity's mean over directions, the mean free path is a mean too, and the plasma energy a root mean square.", "Spin–orbit coupling is left out, which may matter with Au.", "In our tests on 20 superconductors, λ in r²SCAN was typically 1.5 times the value inferred from experiment.", "The remaining notes are on the crystal's structure and ground state.", "A real form can lie above another if it is made at high pressure or temperature. DFT can also misrank two forms, as r²SCAN puts rutile above anatase, and hcp Co above bcc."], "caution": "Some of these results are doubtful; see the notes after them.", "values": {"resistivity_300K_microohm_cm": 49, "resistivity_by_axis_300K_microohm_cm": {"a": 38, "c": 120}, "resistivity_rise_300K_percent_per_K": 0.35, "resistivity_77K_microohm_cm": 9.9, "resistivity_of_8nm_wire_along_best_of_three_axes_300K_microohm_cm": 150, "current_weighted_mean_free_path_300K_nm": 48, "drude_lifetime_300K_fs": 42, "electronic_thermal_conductivity_by_wiedemann_franz_300K_W_per_m_K": 15, "plasma_energy_eV": 1.5, "plasma_energy_by_axis_eV": {"a": 1.8, "c": 1.0}, "root_mean_square_fermi_speed_1e6_m_per_s": 0.41, "states_of_both_spins_at_fermi_level_per_eV_per_atom": 0.13, "electron_phonon_coupling_lambda": 0.11, "transport_electron_phonon_coupling": 0.13, "phonon_energy_below_which_half_of_the_transport_coupling_lies_meV": 9.3, "phonon_energy_below_which_half_of_the_resistivity_at_77K_lies_meV": 8.0}, "structure": {"cell": {"a": 4.669, "c": 7.481}, "sites": [["Y", "2a", 0, 0, 0], ["Au", "2b", "1/3", "2/3", 0.1712], ["Sn", "2b", "1/3", "2/3", 0.775]], "relaxed_in": "r²SCAN", "starting_structure": "a measured one from the Crystallography Open Database"}, "ground_state": {"method": "r²SCAN", "program": "dft", "energy_above_hull_meV_per_atom": 51, "magnetic_order": "none"}, "notes_on_the_results": {"notes": ["In μΩ cm, the resistivity is 1207 times the transport coupling, λ_tr, over the square of the plasma energy in eV, times 0.98 for how fully 300 K excites the phonons, and times 0.79 for the rest: the current favours the states that scatter least, and the bands change within kT of the Fermi level. The rise with temperature and the value at 77 K are by Ziman's formula, which at 77 K lay 10 to 80% above the full Boltzmann equation in our tests.", "The wire is a square one along a, the best of three directions at right angles, whose walls scatter every electron diffusely. Wires in other directions may differ: in our two tests on cubic metals, they gave up to 7% more in NiAl, and about twice as much in ReO₃.", "The mean free path isn't scaled to the converged plasma energy, and its convergence with the mesh for the Fermi surface wasn't checked. With an eighth of the points on the mesh for the Fermi surface, the resistivity comes out 7% lower, and changes by up to 8% along single directions, and the wire's differs by 2%. That is usually mostly the coarser mesh's own error, and no error bar. The full mesh's density of states is within 3% of the converged one. The phonons' own mesh wasn't refined. At q = (0.5, 0, 0) and q = (0.5, 0, 0.5) in the reciprocal axes of the cell that is given, where a distortion would double the primitive cell, the phonons are merely interpolated, so an instability there could be missed.", "The remaining notes are on the crystal's structure and ground state.", "The crystal lies 51 meV per atom above another structure of this formula, one built by analogy with a form of HoAuSn, in space group F-43m."]}, "run_times": {"this_property": ["r²SCAN single point, 2 runs (6 atoms): 6 s (75 k-points) and 10 s (847 k-points) on 4 vCPUs (AMD EPYC).", "r²SCAN relaxation (6 atoms, 320 k-points, 2 steps): 11 s on 4 vCPUs (AMD EPYC).", "r²SCAN DFPT electron–phonon coupling with its ground state, Boltzmann resistivity and Eliashberg equations (6 atoms, 144 k-points, 18-point q-mesh, 3,888-point fine k- and q-mesh): 15 min on 16 vCPUs (AMD EPYC).", "Together these used 4.0 vCPU-hours."]}}